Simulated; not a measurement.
{"formula": "Sc3RuRh2Al3", "space_group": "P-62m", "property": "Bader charges", "method": {"name": "r²SCAN, with Bader's analysis of the density", "program": "our DFT code", "known_error": "In our tests on over 100 crystals, our DFT code's and VASP's mean charges of an element differed by 0.01 e in the median, and by about 0.3 e at most, in perchlorates, where our DFT code's match a calculation with all the electrons."}, "notes": ["A Bader charge is not an oxidation state: in a salt it's usually smaller, and in an alloy it also counts how the atoms share the space.", "Our own script averages the atoms' charges, and gives any maximum of the density on a bond between two like atoms of a non-metal or metalloid to those atoms.", "Electrons between the atoms, as in an electride, count as an atom's unless the density has a maximum there."], "values": {"mean_charges_e": {"Sc": 1.54, "Ru": -3.24, "Rh": -2.41, "Al": 1.14}, "mean_basin_volumes_Å3": {"Sc": 10.7, "Ru": 30.6, "Rh": 27.6, "Al": 10.9}}, "structure": {"cell": {"a": 7.272, "c": 3.286}, "sites": [["Sc", "3f", 0.396, 0, 0], ["Ru", "1a", 0, 0, 0], ["Rh", "2d", "1/3", "2/3", 0.5], ["Al", "3g", 0.7316, 0, 0.5]], "relaxed_in": "r²SCAN", "starting_structure": "a calculated one from the Alexandria database"}, "ground_state": {"method": "r²SCAN", "program": "our DFT code", "energy_above_hull_meV_per_atom": 86, "magnetic_order": "none"}, "run_times": {"this_property": ["Our DFT code, r²SCAN single point with Bader charges (9 atoms, 735 k-points): 35 s on 4 vCPUs (Intel Xeon)."]}}